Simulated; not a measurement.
{"formula": "CsHgNpS3", "space_group": "Cmcm", "property": "relaxed structure and formation energy", "method": {"name": "r²SCAN+rVV10", "program": "dft", "known_error": "On compounds of Pa to Cm in our tests, with or without rVV10, it missed over 50 measured formation enthalpies by 0.07 to 0.08 eV per atom and 147 volumes by 2.2% on average."}, "notes": ["A learned potential took the relaxation's first steps, and DFT finished it. No distortion of lower symmetry was looked for, except any that an order of spins or orbitals brings, so the crystal may be unstable against one.", "The values with spin–orbit coupling rest on a further run, with no atom moved and the spins started along c. All the others leave it out. With Pa to Cm we haven't tested the coupling's effect on the formation energy against measurement, and it can differ much between functionals and between programs.", "The hull is built from a list of measured and predicted phases of these elements, in the same method. Most of those were relaxed by a learned potential and then loosely by DFT, which in a few left the potential's cell as it was.", "In our tests the cohesive energies of Th to Cm missed by up to 1 eV per atom.", "A label such as S1 counts that element's sites, in the structure's order.", "Our list of phases has no other structure of this formula, so none was compared.", "A partly filled 5f shell has several states in r²SCAN, and a calculation can end in one that is up to 0.1 eV per atom above the lowest, with another gap and another ranking of the magnetic orders.", "The moments on neptunium are the spins alone, without the orbital moment, which opposes the spin and is usually as large or larger. The real moments on neptunium, and their order, may be quite different, or they may vanish.", "Neptunium has no stable isotope, so this crystal is radioactive.", "Its two gaps alone don't show whether spin–orbit coupling has inverted the bands.", "With spin–orbit coupling a gap in r²SCAN+rVV10 is usually too narrow, unless the bands are inverted, so it needn't be nearer the real one than the gap without.", "r²SCAN+rVV10 can choose the wrong magnetic order, or give one to a crystal that really has none."], "caution": "Some of these results are doubtful; see the notes after them.", "values": {"formation_energy_eV_per_atom": -1.384, "energy_above_hull_meV_per_atom": 20, "cohesive_energy_eV_per_atom": 3.99, "band_gap_eV": 0.44, "gap_is_direct": true, "least_direct_gap_eV": 0.44, "density_g_per_cm3": 6.32, "volume_Å3_per_atom": 29.18, "magnetic_order": "ferromagnetic", "kind_of_order_is_decided_in_this_method": false, "net_moment_μB_per_formula_unit": 4.0, "formation_energy_with_spin_orbit_eV_per_atom": -1.356, "band_gap_with_spin_orbit_eV": 0.24, "dimensions_of_bonding": 3, "is_polar": false, "nearest_neighbours_Å": {"Hg–S": 2.47, "Np–S": 2.85, "Cs–S": 3.48}, "neighbours": {"Cs": "8 S (2 at 3.48, 2 at 3.65 and 4 at 3.76 Å)", "Hg": "4 S (2 at 2.47 and 2 at 2.68 Å) [HgS₄ tetrahedron, angles 104 to 130°]", "Np": "6 S at 2.85 Å [NpS₆ octahedron, angles 84 to 96°]", "S1": "2 Hg at 2.68 Å, 2 Np at 2.85 Å and 2 Cs at 3.48 Å", "S2": "1 Hg at 2.47 Å, 2 Np at 2.85 Å and 3 Cs (1 at 3.65 and 2 at 3.76 Å)"}, "shortest_distances_of_other_pairs_Å": {"Hg–Np": 3.53, "Cs–Hg": 3.84}, "lowest_mixture_of_other_formulas": [{"formula": "Cs2Hg3S4", "space_group": "Ibam", "share_of_atoms": 0.417, "formation_energy_eV_per_atom": -0.75, "structure_is_from": "the Materials Project"}, {"formula": "Cs2Np3S6", "space_group": "C2/m", "share_of_atoms": 0.407, "formation_energy_eV_per_atom": -1.925, "structure_is_from": "Alexandria"}, {"formula": "Np3S5", "space_group": "Pnma", "share_of_atoms": 0.148, "formation_energy_eV_per_atom": -2.07, "structure_is_from": "the Materials Project"}, {"formula": "Hg", "share_of_atoms": 0.028}], "energy_above_that_mixture_meV_per_atom": 20}, "structure": {"cell": {"a": 4.221, "b": 15.267, "c": 10.869}, "sites": [["Cs", "4c", 0, 0.2631, 0.25], ["Hg", "4c", 0, 0.5527, 0.25], ["Np", "4a", 0, 0, 0], ["S", "4c", 0, 0.9445, 0.25], ["S", "8f", 0, 0.3785, 0.5445]], "relaxed_in": "r²SCAN+rVV10", "before_relaxation": {"source": "a calculated one from the Open Quantum Materials Database", "space_group": "Cmcm", "cell": {"a": 4.216, "b": 15.625, "c": 10.743}, "sites": [["Cs", "4c", 0, 0.2605, 0.25], ["Hg", "4c", 0, 0.5455, 0.25], ["Np", "4a", 0, 0, 0], ["S", "4c", 0, 0.941, 0.25], ["S", "8f", 0, 0.3836, 0.5407]]}}, "notes_on_the_results": {"notes": ["The lowest orders that were compared lie within 1 meV per magnetic atom of each other, so in this method the crystal would order only below about 10 K, if at all, unless other pairs of spins couple more strongly.", "Through its 4 S, Hg shares edges with 4 Np, and corners with 2 Hg (Hg–S–Hg 104°). Through its 6 S, Np shares edges with 4 Hg and 2 Np, and corners with 2 Np (Np–S–Np 145°). That count leaves out Cs.", "The formation energy is relative to bcc Cs, solid Hg, α-Np and orthorhombic S₈.", "The magnetic order is undecided, since the lowest states are too close to rank with confidence.", "The band gap is direct, at Γ. Both edges of the gap belong to the majority spin. r²SCAN puts the filled 5f levels of neptunium too high and the empty ones too low, so the real gap may be much wider than r²SCAN's."]}, "run_times": {"relaxation_and_ground_state": ["The learned potential PET-OMat, first guess at the structure, which DFT may not use (12 atoms): 9 s on 4 vCPUs (AMD EPYC).", "r²SCAN+rVV10 single point, 3 runs (12 atoms, 48 k-points, spin-polarised): from 51 s (light settings) to 3.2 min on 4 vCPUs (Intel Xeon), summing to 5.0 min.", "r²SCAN+rVV10 single point, 11 runs (spin-polarised): from 21 s (12 atoms, 48 k-points, light settings) to 2.8 min (24 atoms, 60 k-points) on 16 vCPUs, summing to 11 min.", "r²SCAN+rVV10 relaxation (12 atoms, 81 k-points, spin-polarised, 6 steps): 2.7 min on 16 vCPUs (Intel Xeon).", "r²SCAN+rVV10 single point with band energies, 3 runs (12 atoms, spin-polarised): from 66 s (120 k-points, bands at 4 k-points) to 76 s (120 k-points, bands at 71 k-points) on 16 vCPUs (Intel Xeon), summing to 3.6 min.", "r²SCAN+rVV10+SOC single point with band energies, 2 runs (12 atoms, 48 k-points): 5.0 min (bands at 9 k-points) and 11 min (with a search for the band edges over many further k-points) on 16 vCPUs (Intel Xeon).", "Together these used 9.1 vCPU-hours."]}}